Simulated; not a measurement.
{"formula": "ZrS2", "space_group": "P6_3mc", "property": "large polarons", "method": {"name": "r²SCAN+rVV10, by Fröhlich's model and Feynman's solution of it, from the band masses, the Born charges and the vibrations at Γ, with the response to a field in r²SCAN", "program": "dft", "known_error": "In our tests on six simple semiconductors and halides, the electrons' coupling lay within 20% of the value that follows from measurements in five (listed by Devreese, arXiv:cond-mat/0004497) and was half of it in CuCl (whose measured phonon we took from memory), and holes, edges of d or f bands and compounds of Pb, Bi or Po weren't tested."}, "notes": ["Masses are in electron masses, at the polar phonons' energy from each band edge, and α is the Fröhlich coupling. The model leaves out short-range forces, which can trap a carrier whatever its α.", "Here k is in the reciprocal vectors of the cell that is given.", "The remaining notes are on the crystal's structure and ground state.", "The gap in r²SCAN+rVV10 is typically 20 to 30% too narrow, by our tests."], "caution": "Some of these results are doubtful; see the notes after them.", "structure": {"cell": {"a": 3.677, "c": 11.854}, "sites": [["Zr", "2b", "1/3", "2/3", 0], ["S", "2a", 0, 0, 0.1216], ["S", "2b", "1/3", "2/3", 0.3785]], "relaxed_in": "r²SCAN+rVV10", "starting_structure": "a calculated one from the Open Quantum Materials Database"}, "values": {"electron_frohlich_coupling": 1.88, "electron_polaron_binding_meV": 72, "electron_polaron_mass_m_e": 1.4, "hole_frohlich_coupling": 1.75, "hole_polaron_binding_meV": 71, "hole_polaron_mass_m_e": 1.4, "mean_longitudinal_polar_phonon_meV": 39}, "ground_state": {"method": "r²SCAN+rVV10", "program": "dft", "energy_above_hull_meV_per_atom": 0, "magnetic_order": "none"}, "notes_on_the_results": {"notes": ["ε∞ is 7.86 and ε₀ is 29.9, and 1/ε∞ − 1/ε₀, as a mean over directions, is 0.0892. The longitudinal polar modes that screen most lie between 31 and 43 meV.", "Electrons, at M: the conductivity mass is 0.76, and α uses ⟨√m⟩² = 1.3. Summed over the polar modes, α is 1.88, and with a mean phonon of 37 meV the length √(ħ/2mω) is 9.0 Å. The polaron is bound by 72.4 meV, and its mass is 1.4. With the band's anisotropy, the coupling is taken to add to the polaron's mass as α = 3.01 would in a round band. By direction and band, the masses run from about 0.28 to 11 or more, so one mass stands for them only roughly.", "Holes, at a point near k = (0.07, 0.04, 0): the conductivity mass is 0.87, and α uses ⟨√m⟩² = 1.1. Summed over the polar modes, α is 1.75, and with a mean phonon of 40 meV the length √(ħ/2mω) is 9.2 Å. The polaron is bound by 70.9 meV, and its mass is 1.4. With the band's anisotropy, the coupling is taken to add to the polaron's mass as α = 2.52 would in a round band. By direction and band, the masses run from about 0.38 to 4.6 or more, so one mass stands for them only roughly.", "With so narrow a calculated gap, ε∞ and a light band's mass can be far off, and the polarons' values with them."]}, "run_times": {"this_property": ["r²SCAN+rVV10 finite-difference Γ-point phonons with their ground state (6 atoms, 192 k-points): 16 s on 16 vCPUs (AMD EPYC).", "r²SCAN DFPT permittivity and Born charges with their ground state (6 atoms, 192 k-points, 576-point k-mesh for the density and further k-points of its own for the field's response): 50 s on 4 vCPUs (AMD EPYC).", "r²SCAN+rVV10 single point with band energies, 2 runs (6 atoms, 72 k-points): 7 s (bands at 1 k-point) and 10 s (bands at 49 k-points) on 4 vCPUs (AMD EPYC).", "r²SCAN+rVV10 single point with band energies (6 atoms, 72 k-points, bands at 197 k-points): 6 s on 16 vCPUs (AMD EPYC).", "Together these used 10 vCPU-minutes."]}}